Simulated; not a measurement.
{"material": "amorphous SiO₂/largely crystalline HfO₂ with an oxide layer of 75% V and 25% Lu", "family": "dipole layers between amorphous silica and largely crystalline hafnia", "design": {"dopant": "Lu", "codopant": "V", "share": 75}, "added_cations_1e14_per_cm2": {"Lu": 1.81, "V": 5.44}, "method": "Learned potentials made this structure. NEP89 quenched the two films, and PET-MAD relaxed them, and then, with every mass set to 25 u, melted the middle of the stack at 5000 K, held it at 3200 K for 4.5 ps, cooled it to 1400 K in 9 ps and then to 100 K, and relaxed it. r²SCAN at 500 eV (PAW, Γ point, dipole correction) then relaxed it for up to 12 steps, towards 0.12 eV/Å. Atoms tagged 0 stayed where the potentials put them, and those tagged 2 moved as one body. The undoped stacks' and crystalline oxides' values were calculated beforehand in the DFT code, with the same PAW files. A threshold shift is the vacuum step of a blank, which is the same stack with a layer of HfO₂, less this stack's.", "check_against_measurements": "This method missed its check: for six elements, differences between mean shifts were 0.32 V off, where 0.25 was allowed and predicting no change gives 0.44. That supports a large change's direction, and not its size. The other quantities are unchecked. No measured shift was compared for Lu. No measured shift was compared for V.", "limits": "There is no silicon channel, gate metal or fixed charge, and the layer was put at the interface by hand. The potentials have no explicit long-range electrostatics. PET-MAD's energies favour large dipoles more than r²SCAN's do, so it probably exaggerates differences between layers. The slab's free faces can set its gap. The melt's height is fixed by an assumed volume for each oxide, which the added thickness mostly repeats.", "note": "This is one small glass. Its step scatters from glass to glass by 0.6 to 1.2 V, depending on the layer, so only the mean of many is a prediction. A state's shares are as the DFT code divides it among the atoms, and another division would give other shares.", "zero_of_the_shifts": "The blank only adds HfO₂ to HfO₂, which should shift nothing, yet its vacuum step lies 0.26 ± 0.05 V from that of the stack with no layer, for an unknown cause. So the zero of these shifts is unsure by about that much, and those from the blank were mostly more negative than the measured ones. This layer's mean shift is negative from the blank and positive from the stack with no layer, so the calculation doesn't show which way it moves a threshold.", "threshold_shift_of_all_cells_V": {"mean": -0.112, "standard_error": 0.066, "cells": 127, "mean_from_the_stack_with_no_layer": 0.15}, "r2SCAN": {"vacuum_step_hafnia_less_silica_eV": -1.69, "slab_gap_eV": 1.997, "highest_filled_state_shares": {"Si": 0.02, "O": 0.93, "Hf": 0.01, "V": 0.0, "Lu": 0.02}, "lowest_empty_state_shares": {"Si": 0.0, "O": 0.25, "Hf": 0.02, "V": 0.73, "Lu": 0.0}, "threshold_shift_V": 0.286, "largest_force_left_eV_per_angstrom": 0.087, "dopants": {"Lu": {"effective_coordination_number": 4.99, "oxygen_bond_angstrom": 2.219, "share_of_its_oxygens_on_Si": 0.36, "share_of_its_oxygens_on_Hf": 0.64}, "V": {"effective_coordination_number": 3.89, "oxygen_bond_angstrom": 1.72, "share_of_its_oxygens_on_Si": 0.26, "share_of_its_oxygens_on_Hf": 0.52}}, "Si_O_Si_bridges": 40, "oxygens_on_one_Si": 16, "O_O_bonds": 0}, "structure_from_the_learned_potentials": {"cell_angstrom": [10.5, 10.5, 30.0], "elements": "Si O Si O O Si Si O Si O O O O Si O Si O O O O Si O Si O O Si Si Si O O O O Si O O Si O O O Si O O O Si O Si O O O O O O O Si Si O O O O O O O Si Si Si O Si O O Si O O O Hf O O O Hf Hf O Hf O O O O O O O O O O Hf O O O Hf O O O Hf O O O O O Hf O O O Hf O Hf O Hf Hf O Hf O O O O O Hf Hf O Hf Hf O O O Hf O Hf Hf O O Hf O O O Hf O Hf Hf O O V O O Lu O O Lu O O V O O O O O O V O V O V V O O", "tags": "00001100011011111111101000011110101011010100110101001100111000000000110012211121221212212221111111212211222122122122121112221111221221122122211111111111111111111111111111", "positions_angstrom": [[4.75, 7.036, 8.728], [2.42, 5.132, 5.982], [0.911, 1.338, 6.247], [9.968, 1.146, 5.478], [3.853, 9.677, 11.313], [7.366, 5.706, 9.369], [4.015, 5.354, 6.36], [6.361, 6.863, 8.938], [9.177, 10.267, 5.911], [10.205, 8.094, 9.838], [1.691, 1.51, 14.569], [8.077, 5.046, 8.081], [2.852, 3.46, 13.223], [1.808, 9.969, 17.452], [6.567, 4.679, 10.353], [0.647, 0.392, 15.068], [6.114, 5.105, 15.352], [1.242, 9.663, 15.952], [4.614, 1.026, 9.686], [2.151, 8.789, 9.436], [1.466, 4.693, 9.445], [4.184, 5.686, 7.969], [3.045, 8.404, 10.748], [8.884, 2.545, 8.193], [4.571, 6.675, 5.572], [6.017, 2.934, 6.335], [1.333, 4.062, 6.576], [2.52, 2.884, 14.711], [4.602, 1.36, 19.185], [7.66, 10.134, 15.484], [6.604, 7.807, 14.884], [9.097, 10.41, 7.551], [2.181, 3.03, 11.81], [2.568, 8.235, 5.591], [5.754, 3.789, 12.697], [8.727, 3.839, 7.22], [2.091, 7.864, 11.892], [7.11, 1.1, 9.747], [7.56, 3.459, 6.13], [8.882, 7.919, 10.742], [10.188, 4.301, 6.582], [8.373, 3.886, 12.012], [1.618, 2.688, 5.741], [0.97, 7.788, 8.944], [1.493, 6.262, 9.123], [8.147, 0.159, 10.535], [4.386, 8.223, 7.668], [2.731, 1.604, 11.343], [6.209, 0.022, 7.587], [9.609, 0.692, 9.974], [0.701, 8.116, 7.409], [10.209, 9.089, 5.391], [2.402, 4.173, 10.668], [4.121, 0.751, 11.221], [6.171, 10.5, 5.957], [0.667, 1.459, 7.847], [8.422, 6.402, 10.369], [4.316, 4.082, 20.373], [4.126, 7.306, 10.183], [5.818, 1.536, 5.496], [7.659, 10.104, 5.381], [1.819, 3.884, 8.097], [4.148, 8.184, 6.045], [5.887, 1.155, 8.697], [1.2, 8.951, 6.105], [4.926, 4.071, 5.942], [9.696, 1.158, 8.437], [5.078, 9.391, 5.456], [9.19, 8.064, 12.292], [6.89, 4.602, 11.936], [1.77, 10.483, 6.117], [5.759, 2.565, 7.906], [0.614, 9.936, 18.517], [4.311, 2.416, 24.195], [0.311, 9.419, 22.606], [1.672, 4.16, 20.996], [0.03, 5.623, 12.39], [7.12, 9.462, 20.045], [6.977, 7.666, 23.092], [1.794, 4.0, 15.624], [4.314, 5.914, 24.194], [3.168, 0.666, 24.616], [1.158, 0.7, 20.953], [5.61, 7.664, 24.564], [4.132, 3.809, 17.783], [0.313, 5.918, 22.606], [5.562, 9.418, 22.608], [6.83, 0.73, 20.938], [0.358, 4.165, 24.561], [8.087, 2.416, 22.803], [8.09, 5.916, 22.801], [5.664, 2.332, 13.947], [7.524, 10.227, 18.167], [5.466, 8.909, 18.86], [7.576, 2.091, 14.172], [5.635, 5.897, 20.498], [5.042, 1.132, 12.512], [8.102, 7.512, 17.327], [8.418, 4.166, 24.614], [0.491, 5.759, 20.412], [5.559, 2.417, 22.608], [3.17, 7.667, 24.616], [10.423, 4.353, 9.929], [8.646, 6.086, 15.199], [0.308, 2.415, 22.603], [9.563, 2.415, 24.191], [3.167, 4.166, 24.619], [1.82, 5.31, 18.861], [5.609, 4.165, 24.564], [9.566, 9.415, 24.194], [6.878, 4.181, 20.978], [9.562, 5.915, 24.191], [0.361, 0.667, 24.563], [5.683, 2.374, 20.408], [1.726, 4.166, 23.09], [2.84, 9.417, 22.804], [8.579, 0.428, 13.977], [5.562, 5.915, 22.607], [6.245, 2.391, 16.408], [1.237, 7.618, 20.837], [9.481, 2.422, 18.976], [8.42, 0.668, 24.619], [4.313, 9.416, 24.193], [6.976, 0.666, 23.093], [5.191, 7.354, 16.945], [0.388, 9.396, 20.412], [0.44, 2.519, 20.415], [9.02, 9.097, 20.247], [2.837, 2.417, 22.805], [2.84, 5.915, 22.804], [6.552, 9.031, 16.7], [5.61, 0.668, 24.565], [1.726, 0.665, 23.089], [6.072, 4.265, 17.171], [9.696, 4.172, 20.846], [8.088, 9.416, 22.81], [1.728, 7.666, 23.09], [2.941, 6.325, 16.711], [8.419, 7.663, 24.618], [0.36, 7.667, 24.562], [6.975, 4.166, 23.09], [6.861, 2.799, 18.779], [4.388, 1.461, 17.208], [8.308, 4.16, 19.396], [0.024, 10.089, 13.785], [0.561, 2.947, 12.13], [9.028, 6.161, 17.131], [9.833, 1.146, 15.692], [8.07, 0.35, 12.106], [0.552, 7.919, 13.163], [2.835, 8.808, 17.952], [8.276, 4.47, 17.223], [8.216, 1.493, 17.217], [5.068, 10.301, 16.474], [3.998, 2.469, 15.27], [7.101, 6.278, 14.51], [2.506, 0.897, 17.26], [7.01, 6.009, 12.773], [7.88, 9.088, 10.21], [0.172, 6.459, 16.815], [9.462, 5.897, 19.013], [2.032, 2.669, 19.084], [1.647, 5.781, 15.954], [6.705, 7.584, 20.908], [2.956, 4.057, 19.156], [6.556, 5.434, 18.793], [10.024, 4.285, 11.646], [4.264, 7.852, 18.231], [1.508, 6.608, 14.538], [4.085, 6.695, 19.495]]}, "structure_after_r2SCAN": {"cell_angstrom": [10.5, 10.5, 30.0], "elements": "Si O Si O O Si Si O Si O O O O Si O Si O O O O Si O Si O O Si Si Si O O O O Si O O Si O O O Si O O O Si O Si O O O O O O O Si Si O O O O O O O Si Si Si O Si O O Si O O O Hf O O O Hf Hf O Hf O O O O O O O O O O Hf O O O Hf O O O Hf O O O O O Hf O O O Hf O Hf O Hf Hf O Hf O O O O O Hf Hf O Hf Hf O O O Hf O Hf Hf O O Hf O O O Hf O Hf Hf O O V O O Lu O O Lu O O V O O O O O O V O V O V V O O", "tags": "00001100011011111111101000011110101011010100110101001100111000000000110012211121221212212221111111212211222122122122121112221111221221122122211111111111111111111111111111", "positions_angstrom": [[4.75, 7.036, 8.728], [2.42, 5.132, 5.982], [0.911, 1.338, 6.247], [9.968, 1.146, 5.478], [3.837, 9.618, 11.347], [7.366, 5.706, 9.365], [4.015, 5.354, 6.36], [6.361, 6.863, 8.938], [9.177, 10.267, 5.911], [10.207, 8.085, 9.842], [1.797, 1.296, 14.507], [8.077, 5.046, 8.081], [2.905, 3.361, 13.221], [1.916, 9.644, 17.372], [6.569, 4.653, 10.328], [0.752, 0.179, 15.012], [6.247, 4.811, 15.312], [1.317, 9.407, 15.867], [4.626, 0.954, 9.684], [2.149, 8.775, 9.461], [1.493, 4.689, 9.448], [4.184, 5.686, 7.969], [3.038, 8.354, 10.761], [8.884, 2.545, 8.193], [4.571, 6.675, 5.572], [6.017, 2.934, 6.335], [1.333, 4.062, 6.576], [2.61, 2.678, 14.67], [4.722, 1.046, 19.122], [7.767, 9.927, 15.51], [6.787, 7.558, 14.887], [9.097, 10.41, 7.551], [2.236, 2.984, 11.793], [2.568, 8.235, 5.591], [5.832, 3.629, 12.663], [8.727, 3.839, 7.22], [2.097, 7.755, 11.89], [7.113, 1.1, 9.751], [7.56, 3.459, 6.13], [8.884, 7.904, 10.742], [10.188, 4.301, 6.582], [8.404, 3.7, 11.902], [1.618, 2.688, 5.741], [0.97, 7.788, 8.944], [1.493, 6.258, 9.135], [8.152, 0.14, 10.517], [4.386, 8.223, 7.668], [2.779, 1.563, 11.323], [6.209, 0.022, 7.587], [9.613, 0.682, 9.971], [0.701, 8.116, 7.409], [10.209, 9.089, 5.391], [2.433, 4.153, 10.671], [4.149, 0.681, 11.221], [6.171, 10.5, 5.957], [0.667, 1.459, 7.847], [8.424, 6.388, 10.366], [4.44, 3.733, 20.34], [4.125, 7.275, 10.184], [5.818, 1.536, 5.496], [7.659, 10.104, 5.381], [1.819, 3.884, 8.097], [4.148, 8.184, 6.045], [5.887, 1.155, 8.697], [1.2, 8.951, 6.105], [4.926, 4.071, 5.942], [9.696, 1.158, 8.437], [5.078, 9.391, 5.456], [9.189, 8.033, 12.299], [6.942, 4.456, 11.885], [1.77, 10.483, 6.117], [5.759, 2.565, 7.906], [0.751, 9.548, 18.466], [4.422, 2.045, 24.155], [0.422, 9.048, 22.567], [1.798, 3.791, 20.955], [-0.013, 5.529, 12.422], [7.231, 9.102, 20.015], [7.088, 7.295, 23.052], [1.878, 3.764, 15.619], [4.425, 5.543, 24.154], [3.279, 0.295, 24.577], [1.273, 0.334, 20.908], [5.721, 7.293, 24.525], [4.241, 3.509, 17.752], [0.424, 5.547, 22.566], [5.672, 9.047, 22.568], [6.941, 0.373, 20.898], [0.469, 3.794, 24.522], [8.198, 2.045, 22.763], [8.2, 5.545, 22.762], [5.782, 2.188, 13.94], [7.641, 9.904, 18.162], [5.584, 8.552, 18.796], [7.684, 1.878, 14.196], [5.742, 5.545, 20.457], [5.094, 1.031, 12.504], [8.229, 7.194, 17.32], [8.528, 3.795, 24.574], [0.616, 5.4, 20.376], [5.67, 2.046, 22.568], [3.28, 7.296, 24.576], [10.454, 4.327, 9.941], [8.788, 5.79, 15.178], [0.419, 2.044, 22.564], [9.674, 2.044, 24.151], [3.278, 3.796, 24.579], [1.962, 4.982, 18.846], [5.72, 3.794, 24.524], [9.677, 9.044, 24.155], [7.007, 3.82, 20.937], [9.673, 5.544, 24.152], [0.472, 0.296, 24.524], [5.82, 2.021, 20.354], [1.837, 3.795, 23.051], [2.95, 9.046, 22.764], [8.657, 0.201, 13.946], [5.673, 5.544, 22.567], [6.311, 2.11, 16.372], [1.354, 7.254, 20.805], [9.607, 2.071, 18.936], [8.531, 0.297, 24.579], [4.424, 9.045, 24.153], [7.087, 0.295, 23.053], [5.36, 7.013, 16.887], [0.511, 9.032, 20.367], [0.563, 2.15, 20.363], [9.138, 8.771, 20.216], [2.948, 2.046, 22.766], [2.951, 5.544, 22.765], [6.673, 8.75, 16.689], [5.72, 0.297, 24.526], [1.837, 0.294, 23.05], [6.188, 3.97, 17.137], [9.827, 3.809, 20.808], [8.199, 9.045, 22.771], [1.839, 7.295, 23.05], [3.079, 6.053, 16.722], [8.53, 7.292, 24.578], [0.471, 7.296, 24.523], [7.086, 3.795, 23.05], [6.995, 2.463, 18.727], [4.479, 1.162, 17.15], [8.442, 3.813, 19.36], [0.106, 9.908, 13.726], [0.616, 2.875, 12.107], [9.15, 5.842, 17.115], [9.948, 0.927, 15.645], [8.089, 0.283, 12.095], [0.56, 7.692, 13.17], [2.984, 8.498, 17.826], [8.388, 4.159, 17.176], [8.305, 1.178, 17.166], [5.178, 9.998, 16.459], [4.082, 2.244, 15.225], [7.239, 6.017, 14.507], [2.604, 0.581, 17.21], [7.135, 5.823, 12.774], [7.883, 9.068, 10.197], [0.3, 6.152, 16.792], [9.593, 5.548, 18.984], [2.144, 2.328, 19.024], [1.785, 5.543, 15.923], [6.824, 7.218, 20.868], [3.075, 3.712, 19.129], [6.686, 5.096, 18.774], [10.049, 4.18, 11.634], [4.378, 7.492, 18.137], [1.674, 6.401, 14.522], [4.22, 6.358, 19.432]]}, "run_times": ["melt and quench of 2 cells with the learned potential PET-MAD, 64 runs (170 atoms): 2,165 to 5,495 s each on 4 vCPUs (AMD EPYC, Intel Xeon).", "r²SCAN relaxation, 128 runs (170 atoms): 115 to 897 s each on 16 vCPUs (AMD EPYC, Intel Xeon).", "HSE06 single point, 4 runs (170 atoms): 672 to 1,406 s each on 16 vCPUs (AMD EPYC, Intel Xeon)."]}